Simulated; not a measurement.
{"formula": "Tl3Bi2UTe6", "space_group": "C2/m", "property": "magnetic ground state among collinear orders", "method": {"name": "r²SCAN+rVV10", "program": "dft", "known_error": "On compounds of Ce, Yb and the actinides in our tests, it told rightly whether a magnet has a net moment or is an antiferromagnet in 29 of 41, and gave moments to 30 of 43 that have no magnetic order. Its competing phases and elements may have used any of our builds. Put on one zero, their energies agreed within 0.13 meV per atom in nine of ten, but about one magnetic run in fifty ended in another state."}, "notes": ["The moments are spins alone, and a site's is that within a sphere whose radius is about 0.4 of its atom's shortest bond.", "The values with spin–orbit coupling rest on a further run, with no atom moved and the spins started along c. All the others leave it out. A small change in an actinide's spin doesn't show that the coupling matters little.", "A partly filled 5f shell has several states in r²SCAN, and a calculation can end in one that is up to 0.1 eV per atom above the lowest, with another gap and another ranking of the magnetic orders.", "The moments on uranium are the spins alone, without the orbital moment, which opposes the spin and is usually as large or larger. The real moments on uranium, and their order, may be quite different, or they may vanish.", "The ground state's band edges weren't searched for again with spin–orbit coupling, so its gap with that may be too wide. The ground state's two gaps alone don't show whether spin–orbit coupling has inverted the bands.", "Without spin–orbit coupling, the gap in r²SCAN+rVV10 of a compound of Pb, Bi or Po can be far wider than the real one, as it is in PbTe and Bi₂Te₃.", "With spin–orbit coupling a gap in r²SCAN+rVV10 is usually too narrow, unless the bands are inverted, so it needn't be nearer the real one than the gap without."], "caution": "Some of these results are doubtful; see the notes after them.", "structure": {"cell": {"a": 7.862, "b": 13.607, "c": 8.345, "beta": 108.28}, "sites": [["Tl", "2a", 0, 0, 0], ["Tl", "4g", 0, 0.3346, 0], ["Bi", "4h", 0, 0.1665, 0.5], ["U", "2d", 0, 0.5, 0.5], ["Te", "4i", 0.2387, 0, 0.722], ["Te", "8j", 0.2423, 0.3325, 0.7242]], "relaxed_in": "r²SCAN+rVV10", "starting_structure": "a calculated one from the Alexandria database"}, "values": {"magnetic_order": "antiferromagnetic", "kind_of_order_is_decided_in_this_method": true, "net_moment_μB_per_formula_unit": 0.0, "site_moments_μB": {"U": [2.79, -2.79]}, "with_spin_orbit": {"sizes_of_spin_moments_μB": {"U": 2.52}}, "without_it_on_the_same_k_points": {"sizes_of_spin_moments_μB": {"U": 2.79}}, "list_of_orders": [{"order": "the ground state's order (spins opposed in half of the U–U pairs at 7.82 Å and none at 8.40 Å)", "energy_meV_per_magnetic_atom": -8.1}, {"order": "spins opposed in half of the U–U pairs at 7.82 Å and all at 8.40 Å", "energy_meV_per_magnetic_atom": -6.2}, {"order": "spins opposed in all of the U–U pairs at 7.82 Å and none at 8.40 Å", "energy_meV_per_magnetic_atom": -1.8}, {"order": "spins opposed in all of the U–U pairs at 7.82 Å and all at 8.40 Å", "energy_meV_per_magnetic_atom": -1.8}, {"order": "parallel spins", "energy_meV_per_magnetic_atom": 0}]}, "ground_state": {"method": "r²SCAN+rVV10", "program": "dft", "energy_above_hull_meV_per_atom": 11}, "notes_on_the_results": {"notes": ["By their coarse meshes of k-points, the list's energies can be several meV off.", "Spins are opposed in 2/3 of the U–U pairs at 7.86 Å and in none at 8.34 Å. The spins form alternating (110) layers, 6.5 Å apart. With its spins parallel, the net moment is 3.00 μB per formula unit, which counts the spin outside the spheres too.", "This is the lowest state found from seven collinear starts. The list's distances and energies, per U, are from rougher runs with fewer k-points, on the structure relaxed from parallel spins. With the two compared states relaxed and with the full k-points, this state lies 9.9 meV per U below parallel spins. The list leaves out further states, from −1.5 up."]}}